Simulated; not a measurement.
{"formula": "HfOS", "space_group": "P2_13", "property": "point defect", "of": {"defect": "interstitial O"}, "method": {"name": "HSE06 supercell at one k-point, with the atoms held where r²SCAN left them after a search in PBEsol, and corrected for its size", "program": "VASP 6.6.1, with our DFT code for the band gap and the permittivities, and pydefect 0.10.1 for the correction", "known_error": "This sort of defect wasn't checked systematically, but donors' levels deeper than 0.1 eV were 0.3 eV from measured ones on average, and anion vacancies' 0.5 eV."}, "notes": ["Only its likeliest places were calculated, so a lower one may have been missed. Only the nearest neighbours are listed, so longer bonds may be left out.", "The remaining notes are on the crystal's structure and ground state.", "The gap in r²SCAN is typically 20 to 30% too narrow, by our tests.", "With spin–orbit coupling a gap in r²SCAN is usually too narrow, so it needn't be nearer the real one than the gap without."], "caution": "Some of these results are doubtful; see the notes after them.", "structure": {"cell": {"a": 5.681}, "sites": [["Hf", "4a", 0.32, 0.32, 0.32], ["O", "4a", 0.9048, 0.9048, 0.9048], ["S", "4a", 0.5812, 0.5812, 0.5812]], "relaxed_in": "r²SCAN", "starting_structure": "a calculated one from the Materials Project"}, "values": {"host_band_gap_eV": 4.01, "stable_charges": [2, 0, -2], "transition_levels": [{"charges": "+2/0", "above_valence_band_eV": 0.58, "below_conduction_band_eV": 3.43}, {"charges": "0/-2", "above_valence_band_eV": 3.07, "below_conduction_band_eV": 0.94}]}, "ground_state": {"method": "r²SCAN", "program": "our DFT code", "energy_above_hull_meV_per_atom": 0, "magnetic_order": "none"}, "notes_on_the_results": {"notes": ["Charges from +2 to −2 were calculated, in a supercell of 48 atoms whose images lie 9.8 Å apart. There, at one mean-value k-point, away from Γ, VASP relaxed 16 defect structures with PBEsol, and then, with r²SCAN, the best at each charge that the defect held. A relaxation stops, often at its first step in the second functional, once it is predicted to gain under 4 meV more in the first or 8 meV in the second, and that gain is counted. One that runs out of steps may have up to 50 meV left. The size correction (after Kumagai and Oba) uses a static permittivity of 15.4.", "VASP then ran HSE06 on six of the defect's structures and on the perfect cell, with the atoms held. Those are the states that were stable in r²SCAN or might become so, and the hybrid hasn't tested any other charge. The valence-band top is the perfect cell's highest level, moved by r²SCAN's step from its k-point to the true top, and the gap of 4.0 eV is HSE06's by our DFT code. These values leave out spin–orbit coupling, which narrows the ground state's gap by 0.11 eV.", "As the Fermi level rises through the gap, the defect's charge goes from +2 to 0, then −2. (+2/0) lies 0.58 eV above the valence-band top and 3.43 eV below the conduction-band bottom. It takes more than one electron at once (negative U), and there the charge +1 lies 0.15 eV higher. (0/−2) lies 3.07 eV above the valence-band top and 0.94 eV below the conduction-band bottom. It takes more than one electron at once (negative U), and there the charge −1 lies 0.41 eV higher.", "Counting from the valence-band top, the study from r²SCAN's energies, in the same gap, has (+2/+1) at 0.46 eV; (+1/0) at 0.52 eV; (0/−2) at 2.92 eV.", "At a charge of −2, it has 3 Hf at 2.19 Å, 1 O at 2.19 Å and 3 S at 2.58 Å, and one O atom has moved 1.1 Å away from it. At a charge of 0, it has 1 S at 1.65 Å. At a charge of +2, it has 1 S at 1.71 Å, and one O atom has moved 1.4 Å away from it.", "At a charge of +1, HSE06 leaves a force of 1.2 eV/Å, net of any in the perfect cell, on an atom of a localised state that misses being stable by 0.15 eV, so that state might gain up to some tenths of an eV by relaxing.", "HSE06 often makes so wide a gap too narrow, by a few tenths of an eV or, in the widest, by over 2 eV, so levels may lie further from one edge or both than is given, and one just inside the true gap may be missed.", "The remaining notes are on the crystal's structure and ground state.", "Learned potentials relaxed some other structures of this formula and put them higher, and DFT didn't calculate them, so one may still be lower."]}, "run_times": {"this_property": ["Our DFT code, r²SCAN single point (12 atoms, 54 k-points): 14 s on 4 vCPUs (Intel Xeon).", "Our DFT code, HSE06 single point with band energies (12 atoms, 32 k-points, bands at 2 k-points): 25 s on 16 vCPUs (AMD EPYC).", "Our DFT code, r²SCAN single point with band energies (12 atoms, 5×5×5 k-mesh, bands at 4 k-points): 9 s on 4 vCPUs (AMD EPYC).", "Our DFT code, r²SCAN DFPT Γ-point phonons, permittivity and Born charges with their ground state (12 atoms, 54 k-points, further k-points of its own for the field's response): 19 s on 16 vCPUs (AMD EPYC).", "pydefect, finite-size charge corrections, 27 runs: 2 to 4 s each on 4 vCPUs, summing to 75 s.", "Its runs, timed or not, include those on the perfect crystal, and the semilocal search for the defect's structures."]}}